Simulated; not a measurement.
{"formula": "RhAsO4", "space_group": "I4_1md", "property": "electronic permittivity and Born charges", "method": {"name": "HSE06 perturbation theory, with the ions held, on the structure from r²SCAN", "program": "dft", "known_error": "In our tests of HSE06 on 19 crystals without moments, the electronic permittivity was typically 2% from the measured one, and at worst 35% too low."}, "notes": ["The indices and the reflectance, at normal incidence, hold well below the gap and above the vibrations, and the polarisability is by Clausius and Mossotti's relation. A single permittivity is a mean over directions, and the single index and the reflectance follow from the mean electronic permittivity. The principal indices are listed lowest first, and the birefringence is their spread.", "Tensors have x along a and y in the plane of a and b, and a Born tensor is that of the atom at its site's listed position, with a row for each direction of the field. An element's sites are numbered in the structure's order.", "The structure's stability wasn't tested in HSE06."], "caution": "Some of these results are doubtful; see the notes after them.", "structure": {"cell": {"a": 6.349, "c": 5.949}, "sites": [["Rh", "4a", 0, 0, 0], ["As", "4a", 0, 0, 0.4879], ["O", "8b", 0, 0.1876, 0.2619], ["O", "8b", 0, 0.1899, 0.7242]], "relaxed_in": "r²SCAN", "starting_structure": "a calculated one from the Materials Project"}, "values": {"electronic_permittivity": 5.8, "refractive_index": 2.41, "principal_refractive_indices": [2.311, 2.311, 2.595], "birefringence": 0.285, "reflectance_below_the_gap": 0.171, "electronic_polarisability_Å3_per_formula_unit": 8.81, "electronic_permittivity_tensor": [[5.34, 0, 0], [0, 5.34, 0], [0, 0, 6.74]], "born_charges_e": [{"site": "Rh", "mean": 2.23, "tensor": [[2.96, 0, 0], [0, 1.21, 0], [0, 0, 2.53]]}, {"site": "As", "mean": 5.25, "tensor": [[6.5, 0, 0], [0, 3.96, 0], [0, 0, 5.29]]}, {"site": "O1", "mean": -1.65, "tensor": [[-0.86, 0, 0], [0, -2.47, 0.04], [0, -0.23, -1.61]]}, {"site": "O2", "mean": -2.1, "tensor": [[-1.01, 0, 0], [0, -2.98, -0.13], [0, 0.29, -2.3]]}]}, "ground_state": {"method": "r²SCAN", "program": "dft", "energy_above_hull_meV_per_atom": 0, "magnetic_order": "none"}, "notes_on_the_results": {"notes": ["Where the gap without exact exchange is narrow or closed, as it is here, HSE06's electronic permittivity can be far off.", "The remaining notes are on the crystal's structure and ground state.", "In a separate calculation of its elastic constants at 0 K, a strain lowered the structure's energy, so it came out mechanically unstable. These values are for it undistorted.", "In r²SCAN, a gap as narrow as this crystal's is often half the real one, or less."]}, "run_times": {"this_property": ["HSE06 single point (12 atoms, 4×4×4 k-mesh): 17 s on 16 vCPUs (AMD EPYC).", "HSE06 DFPT permittivity and Born charges with their ground state (12 atoms, 4×4×4 k-mesh, further k-points of its own for the field's response): 56 s on 16 vCPUs (AMD EPYC).", "Together these used 19 vCPU-minutes."]}}